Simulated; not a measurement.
{"formula": "CuHfF6", "space_group": "C2/m", "property": "magnetic ground state among collinear orders", "method": {"name": "r²SCAN+U (U = 3 eV on Cu)", "program": "dft", "known_error": "It can choose the wrong order, or give one to a crystal that really has none, and on three antiferromagnets of divalent Cu in our tests, r²SCAN with a U made the strongest coupling 1.3 to 1.9 times the measured one. Its competing phases and elements may have used one too. Put on one zero, their energies agreed within 0.13 meV per atom in nine of ten, but about one magnetic run in fifty ended in another state."}, "notes": ["The moments are spins alone, and a site's is that within a sphere whose radius is about 0.4 of its atom's shortest bond.", "A label such as F2 counts that element's sites, in the structure's order.", "The values with spin–orbit coupling rest on a further run, with no atom moved and the spins started along c. All the others leave it out.", "In our tests on five chlorides and bromides, the gap in r²SCAN with a U was up to 1.5 eV too narrow. We have tested no fluoride, whose gap may be several eV too narrow."], "caution": "Some of these results are doubtful; see the notes after them.", "structure": {"cell": {"a": 7.701, "b": 8.138, "c": 5.502, "beta": 133.75}, "sites": [["Cu", "2a", 0, 0, 0], ["Hf", "2b", 0, 0.5, 0], ["F", "4g", 0, 0.2558, 0], ["F", "4i", 0.1966, 0, 0.9083], ["F", "4i", 0.3008, 0, 0.5062]], "relaxed_in": "r²SCAN+U (U = 3 eV on Cu)", "starting_structure": "a calculated one, made by putting other elements into a structure from the Materials Project or the Crystallography Open Database and relaxing it with the learned potential PET-OMat"}, "values": {"magnetic_order": "antiferromagnetic", "kind_of_order_is_decided_in_this_method": true, "net_moment_μB_per_formula_unit": 0.0, "site_moments_μB": {"Cu": [0.85, -0.85], "F2": [0.04, -0.04]}, "with_spin_orbit": {"sizes_of_spin_moments_μB": {"Cu": 0.84}}, "without_it_on_the_same_k_points": {"sizes_of_spin_moments_μB": {"Cu": 0.85}}, "list_of_orders": [{"order": "the ground state's order (spins opposed in none of the Cu–Cu pairs at 5.50 Å, all at 5.57 Å and half at 5.60 Å)", "energy_meV_per_magnetic_atom": -1.0}, {"order": "spins opposed in all of the Cu–Cu pairs at 5.50 Å, none at 5.57 Å and half at 5.60 Å", "energy_meV_per_magnetic_atom": -1.0}, {"order": "spins opposed in all of the Cu–Cu pairs at 5.50 Å, all at 5.57 Å and none at 5.60 Å", "energy_meV_per_magnetic_atom": 0.0}, {"order": "spins opposed in all of the Cu–Cu pairs at 5.50 Å, all at 5.57 Å and all at 5.60 Å", "energy_meV_per_magnetic_atom": 0.0}, {"order": "parallel spins", "energy_meV_per_magnetic_atom": 0}]}, "ground_state": {"method": "r²SCAN+U", "program": "dft", "energy_above_hull_meV_per_atom": 37}, "notes_on_the_results": {"notes": ["By their coarse meshes of k-points, the list's energies can be several meV off.", "Spins are parallel out to 5.50 Å, and opposed in all of the Cu–Cu pairs at 5.57 Å and in half at 5.60 Å. The spins form alternating (110) layers, 4.6 Å apart.", "This is the lowest state found from seven collinear starts. The list's distances and energies, per Cu, are from rougher runs with fewer k-points, on the structure relaxed from parallel spins. With the full k-points, and relaxed only where that promised a gain, this state lies 1.0 meV per Cu below parallel spins. Relaxing this order promised next to no gain, so its structure is the one to which the parallel start relaxed. The list leaves out further states, from 0.0 up.", "The electrons with a U may settle in several states, and this is the lowest that a search found in this cell."]}}